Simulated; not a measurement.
{"material": "amorphous Hf₀.₈La₀.₂O₁.₉ on Ge", "family": "amorphous oxides melted in DFT on cubic channels", "design": {"channel": "Ge", "host": "Hf", "guest": "La", "share": 0.2, "nitrogen": 0}, "what": "one periodic stack of amorphous Hf₀.₈La₀.₂O₁.₉ and Ge(001), with two interfaces", "formula": "Hf32La8Ge88O92", "method": "A stack is periodic, with two abrupt interfaces on Ge(001), and has no native oxide, interlayer, hydrogen or fixed charge. The insulator has just enough extra anions to take the electrons of the faces' cut bonds. The insulator was first melted and quenched between the faces by the learned potential PET-MAD. It was melted again by Langevin dynamics in r²SCAN (420 eV, Γ point, steps of 3 fs, every mass set to 25 u), for 3.6 ps at 4500 K, and cooled over 8.1 ps. The channel was held as the potential had left it, and its outer three planes were freed below 1100 K. Then r²SCAN relaxed it for up to about eight steps at one k-point, with the channel's inner planes held, and lined up the two sides by the potentials at their atoms. The insulator's edges are medians over 6 cells of the glass alone, which PET-MAD quenched and r²SCAN relaxed. They are from PBE0 with 1/ε∞ of exact exchange, in one snapshot of PET-MAD's zero-point and 300 K vibrations. The channel's edges are HSE06's at r²SCAN's lattice, with the valence edge raised as spin–orbit coupling raises r²SCAN's. The code is our DFT code, but for the channel's lattice and spin–orbit shift and the glass's ε∞, which are VASP's.", "check_against_measurements": {"summary": "This method failed its check, on eight pairs whose measured values were already known, all by internal photoemission in one group. The insulator's conduction edge over the channel's valence edge was 0.46 eV off about its mean miss (root mean square), where 0.35 was asked. The same stacks gave about 0.6 without the DFT melt, and one value for every pair would give 0.22. The edge lay 0.4 eV too low on silicon, on average, with ZrO₂'s 0.9 eV too low, and 0.4 eV too high on Ge and GaAs. Barriers for holes weren't scored. The channel's gap, which the barrier for electrons subtracts, is unchecked, as are the density, the permittivity and the bonds.", "properties": {}}, "caveats": ["The channel's faces keep much of the shape that the potential gave them. In trials, about three quarters of silicon's bonds to the insulator outlasted the DFT melt, and a third of Ge's and GaAs's. A silica-rich glass may melt only in part, as half or more of a silica layer's bonds outlasted it too.", "A stack has a gap if r²SCAN gives it over 0.3 eV at its one k-point. The others are averaged in, and the mean is unsound if they are the majority.", "By our own rule, a cell is partly crystallised if its cations' strongest Bragg peak is over half a perfect crystal's. Glassy ones have 0.15 to 0.4 of it, and some lie between.", "The hybrid's gaps of these glasses can miss those of real films by about 2 eV either way. Silica's is 9.9 eV against a measured 8.9 (Afanas'ev and Stesmans, 2000)."], "against_photoemission": "This very pair wasn't compared. In the check's HfO₂ on Ge, the insulator's conduction edge over the channel's valence edge is 0.55 eV above one group's measured value, and the barrier for holes is within 0.1 eV of what follows from that group's gap of the insulator. This design may miss by another amount.", "this_stack": {"electron_barrier_ev": 2.942, "hole_barrier_ev": 2.669, "r2scan_gap_at_one_k_point_ev": 0.063}, "mean_of_all_stacks": {"electron_barrier_ev": 2.827, "hole_barrier_ev": 2.778, "percent_with_a_gap": 75.0}, "partly_crystallised": false, "strongest_bragg_peak_of_the_cations": 0.285, "mean_atom_of_the_channel_faces": {"bonds_to_insulator_anions": 2.0, "bonds_to_insulator_cations": 0.0, "bonds_along_the_face": 0.0, "share_with_under_four_bonds": 0.062}, "largest_force_left_ev_angstrom": 0.361, "without_the_dft_melt": {"electron_barrier_ev": 2.759, "hole_barrier_ev": 2.852}, "share_of_face_bonds_that_outlasted_the_dft_melt": 0.3, "share_of_insulator_bonds_that_outlasted_it": 0.12, "oxygen_oxygen_bonds": 0, "structure_from_learned_potential": {"lattice_angstrom": [[11.361, 0.0, 0.0], [0.0, 11.361, 0.0], [0.0, 0.0, 30.506]], "sites_fractional": [["Ge", 0.97, 0.9913, 0.4663], ["Ge", 0.2484, 0.2668, 0.4631], ["Ge", 0.0248, 0.5076, 0.4672], ["Ge", 0.2327, 0.7165, 0.4691], ["Ge", 0.5217, 0.0093, 0.4639], ["Ge", 0.7321, 0.2149, 0.4694], ["Ge", 0.4588, 0.4702, 0.4674], ["Ge", 0.7593, 0.777, 0.4576], ["Ge", 0.1286, 0.3826, 0.4142], ["Ge", 0.3713, 0.1229, 0.423], ["Ge", 0.1228, 0.8715, 0.4257], ["Ge", 0.3714, 0.6187, 0.4176], ["Ge", 0.6218, 0.3695, 0.4263], ["Ge", 0.8695, 0.127, 0.4164], ["Ge", 0.628, 0.8871, 0.4113], ["Ge", 0.8794, 0.6234, 0.4229], ["Ge", 0.0003, 0.2522, 0.3726], ["Ge", 0.2478, 0.9968, 0.3762], ["Ge", 0.001, 0.7492, 0.3748], ["Ge", 0.251, 0.5031, 0.369], ["Ge", 0.4985, 0.2482, 0.3754], ["Ge", 0.7543, 0.0054, 0.368], ["Ge", 0.499, 0.7495, 0.3727], ["Ge", 0.7479, 0.4976, 0.3771], ["Ge", 0.125, 0.125, 0.3259], ["Ge", 0.375, 0.375, 0.3259], ["Ge", 0.125, 0.625, 0.3259], ["Ge", 0.375, 0.875, 0.3259], ["Ge", 0.625, 0.125, 0.3259], ["Ge", 0.875, 0.375, 0.3259], ["Ge", 0.625, 0.625, 0.3259], ["Ge", 0.875, 0.875, 0.3259], ["Ge", 0.0, 0.0, 0.2793], ["Ge", 0.25, 0.25, 0.2793], ["Ge", 0.0, 0.5, 0.2793], ["Ge", 0.25, 0.75, 0.2793], ["Ge", 0.5, 0.0, 0.2793], ["Ge", 0.75, 0.25, 0.2793], ["Ge", 0.5, 0.5, 0.2793], ["Ge", 0.75, 0.75, 0.2793], ["Ge", 0.125, 0.375, 0.2328], ["Ge", 0.375, 0.125, 0.2328], ["Ge", 0.125, 0.875, 0.2328], ["Ge", 0.375, 0.625, 0.2328], ["Ge", 0.625, 0.375, 0.2328], ["Ge", 0.875, 0.125, 0.2328], ["Ge", 0.625, 0.875, 0.2328], ["Ge", 0.875, 0.625, 0.2328], ["Ge", 0.0, 0.25, 0.1862], ["Ge", 0.25, 0.0, 0.1862], ["Ge", 0.0, 0.75, 0.1862], ["Ge", 0.25, 0.5, 0.1862], ["Ge", 0.5, 0.25, 0.1862], ["Ge", 0.75, 0.0, 0.1862], ["Ge", 0.5, 0.75, 0.1862], ["Ge", 0.75, 0.5, 0.1862], ["Ge", 0.125, 0.125, 0.1397], ["Ge", 0.375, 0.375, 0.1397], ["Ge", 0.125, 0.625, 0.1397], ["Ge", 0.375, 0.875, 0.1397], ["Ge", 0.625, 0.125, 0.1397], ["Ge", 0.875, 0.375, 0.1397], ["Ge", 0.625, 0.625, 0.1397], ["Ge", 0.875, 0.875, 0.1397], ["Ge", 0.9999, 0.0034, 0.094], ["Ge", 0.2541, 0.2481, 0.0935], ["Ge", 0.0071, 0.4943, 0.0909], ["Ge", 0.257, 0.744, 0.091], ["Ge", 0.5101, 0.992, 0.0928], ["Ge", 0.7581, 0.2443, 0.0903], ["Ge", 0.5043, 0.5001, 0.0909], ["Ge", 0.7552, 0.7403, 0.0926], ["Ge", 0.1405, 0.3734, 0.0435], ["Ge", 0.3907, 0.1276, 0.0511], ["Ge", 0.1309, 0.8815, 0.0515], ["Ge", 0.3783, 0.6159, 0.0401], ["Ge", 0.643, 0.3811, 0.0456], ["Ge", 0.8884, 0.1215, 0.0406], ["Ge", 0.6338, 0.8634, 0.0455], ["Ge", 0.8746, 0.6094, 0.0442], ["Ge", 0.0231, 0.2504, 0.9947], ["Ge", 0.2475, 0.0229, 0.0084], ["Ge", 0.994, 0.7613, 0.0118], ["Ge", 0.2902, 0.459, 0.9905], ["Ge", 0.5081, 0.2597, 0.0054], ["Ge", 0.7817, 0.9624, 0.998], ["Ge", 0.5308, 0.7205, 0.9972], ["Ge", 0.7859, 0.461, 0.9882], ["Hf", 0.1531, 0.6664, 0.5695], ["La", 0.1177, 0.1242, 0.6422], ["Hf", 0.3277, 0.6585, 0.8457], ["O", 0.4012, 0.8952, 0.719], ["O", 0.4794, 0.9055, 0.5031], ["O", 0.1277, 0.6105, 0.4934], ["O", 0.578, 0.5962, 0.6557], ["O", 0.0798, 0.5309, 0.7391], ["O", 0.9961, 0.2752, 0.7589], ["O", 0.7453, 0.9791, 0.9396], ["O", 0.0372, 0.3095, 0.8516], ["O", 0.1732, 0.9566, 0.6998], ["O", 0.061, 0.0436, 0.7804], ["Hf", 0.9003, 0.3402, 0.9031], ["Hf", 0.6833, 0.2895, 0.7993], ["Hf", 0.7194, 0.0026, 0.7956], ["Hf", 0.9581, 0.1813, 0.8151], ["O", 0.8348, 0.1646, 0.9088], ["O", 0.045, 0.5396, 0.6033], ["O", 0.565, 0.2791, 0.8874], ["La", 0.6667, 0.7898, 0.9004], ["O", 0.8955, 0.3476, 0.9783], ["Hf", 0.6794, 0.6326, 0.7999], ["O", 0.2722, 0.3528, 0.7769], ["Hf", 0.6503, 0.1358, 0.909], ["O", 0.421, 0.3692, 0.9752], ["O", 0.4662, 0.142, 0.6978], ["O", 0.703, 0.4554, 0.5828], ["Hf", 0.1408, 0.361, 0.7318], ["O", 0.7136, 0.8318, 0.8244], ["O", 0.5433, 0.7134, 0.773], ["O", 0.6584, 0.1293, 0.8373], ["O", 0.0118, 0.769, 0.5542], ["O", 0.6201, 0.6273, 0.9646], ["Hf", 0.8716, 0.2523, 0.7055], ["Hf", 0.9001, 0.8159, 0.8171], ["La", 0.4223, 0.1537, 0.8434], ["O", 0.3546, 0.3649, 0.4881], ["O", 0.9565, 0.0173, 0.6056], ["O", 0.6516, 0.7186, 0.4917], ["O", 0.0353, 0.3081, 0.6758], ["Hf", 0.1881, 0.6675, 0.7536], ["O", 0.1776, 0.5631, 0.8514], ["O", 0.7247, 0.3333, 0.7356], ["O", 0.0639, 0.0834, 0.8627], ["O", 0.6211, 0.1133, 0.4883], ["Hf", 0.3177, 0.0564, 0.7224], ["O", 0.3105, 0.0339, 0.7871], ["O", 0.7213, 0.5949, 0.7317], ["O", 0.2474, 0.4284, 0.6825], ["O", 0.2449, 0.4858, 0.9368], ["Hf", 0.9116, 0.9032, 0.5578], ["La", 0.556, 0.47, 0.9091], ["O", 0.2627, 0.2512, 0.8875], ["O", 0.5645, 0.3506, 0.65], ["O", 0.1662, 0.1479, 0.9883], ["O", 0.0088, 0.4812, 0.9062], ["O", 0.042, 0.7769, 0.7582], ["O", 0.1229, 0.2726, 0.5866], ["O", 0.5976, 0.1788, 0.9695], ["O", 0.4154, 0.5049, 0.8523], ["O", 0.0642, 0.8315, 0.8437], ["La", 0.9028, 0.6505, 0.713], ["O", 0.6695, 0.9065, 0.6715], ["O", 0.2671, 0.8004, 0.7989], ["O", 0.268, 0.7544, 0.898], ["O", 0.4767, 0.4318, 0.722], ["O", 0.8212, 0.3124, 0.8402], ["O", 0.2116, 0.7862, 0.6084], ["La", 0.6982, 0.2422, 0.5951], ["La", 0.4934, 0.4965, 0.5951], ["O", 0.8496, 0.9079, 0.7613], ["O", 0.0871, 0.6897, 0.9758], ["O", 0.8972, 0.318, 0.5906], ["Hf", 0.9933, 0.261, 0.5384], ["O", 0.9821, 0.4212, 0.5116], ["O", 0.8823, 0.8454, 0.983], ["O", 0.9555, 0.0813, 0.6935], ["O", 0.5792, 0.0817, 0.6049], ["O", 0.3021, 0.7318, 0.5212], ["O", 0.9231, 0.8501, 0.6799], ["O", 0.3494, 0.3306, 0.6185], ["O", 0.4853, 0.8114, 0.9523], ["O", 0.9815, 0.0478, 0.5206], ["O", 0.5202, 0.0137, 0.896], ["O", 0.297, 0.9963, 0.9538], ["O", 0.1333, 0.2218, 0.4968], ["Hf", 0.651, 0.7482, 0.6335], ["O", 0.5664, 0.7052, 0.5779], ["Hf", 0.9115, 0.993, 0.9027], ["O", 0.8589, 0.6556, 0.7979], ["O", 0.3305, 0.0162, 0.6478], ["Hf", 0.4979, 0.737, 0.5218], ["Hf", 0.6439, 0.4641, 0.6973], ["O", 0.7751, 0.8736, 0.597], ["Hf", 0.4263, 0.437, 0.787], ["O", 0.0517, 0.2552, 0.9346], ["Hf", 0.3036, 0.8371, 0.6596], ["Hf", 0.1844, 0.4158, 0.6205], ["Hf", 0.5177, 0.0055, 0.6545], ["Hf", 0.448, 0.8508, 0.7821], ["O", 0.6177, 0.4634, 0.7995], ["O", 0.8124, 0.2315, 0.518], ["O", 0.0528, 0.985, 0.9372], ["O", 0.5508, 0.9881, 0.7807], ["Hf", 0.1713, 0.1127, 0.9183], ["O", 0.8682, 0.0126, 0.8374], ["O", 0.7597, 0.4452, 0.9294], ["O", 0.3308, 0.5927, 0.7804], ["O", 0.4826, 0.5537, 0.5153], ["O", 0.8174, 0.4197, 0.6691], ["O", 0.5024, 0.272, 0.7924], ["La", 0.0639, 0.6872, 0.9045], ["Hf", 0.8283, 0.9812, 0.6525], ["Hf", 0.8572, 0.4882, 0.6106], ["O", 0.8753, 0.8166, 0.8877], ["O", 0.2404, 0.7074, 0.6969], ["Hf", 0.4011, 0.3093, 0.68], ["O", 0.7736, 0.1558, 0.6602], ["O", 0.6479, 0.6197, 0.8653], ["Hf", 0.1621, 0.4061, 0.8841], ["O", 0.273, 0.5384, 0.5871], ["O", 0.4729, 0.8321, 0.6385], ["O", 0.8538, 0.8833, 0.4883], ["O", 0.4531, 0.8051, 0.8521], ["O", 0.8033, 0.1531, 0.7696], ["Hf", 0.1687, 0.9593, 0.8234], ["O", 0.2764, 0.0074, 0.8729], ["Hf", 0.01, 0.938, 0.7284], ["O", 0.8053, 0.6493, 0.6377], ["O", 0.2424, 0.2089, 0.7024], ["Hf", 0.3831, 0.8905, 0.9084]]}, "structure_after_r2scan_melt": {"lattice_angstrom": [[11.361, 0.0, 0.0], [0.0, 11.361, 0.0], [0.0, 0.0, 30.506]], "sites_fractional": [["Ge", 0.9886, 0.979, 0.4659], ["Ge", 0.3192, 0.2333, 0.4852], ["Ge", 0.032, 0.4904, 0.4649], ["Ge", 0.2405, 0.7136, 0.4601], ["Ge", 0.5302, 0.9921, 0.4664], ["Ge", 0.7356, 0.2074, 0.468], ["Ge", 0.4762, 0.4796, 0.4697], ["Ge", 0.7808, 0.7684, 0.4561], ["Ge", 0.1451, 0.3529, 0.4187], ["Ge", 0.3904, 0.1209, 0.4226], ["Ge", 0.1317, 0.8703, 0.421], ["Ge", 0.382, 0.6092, 0.4154], ["Ge", 0.6257, 0.3673, 0.427], ["Ge", 0.884, 0.1218, 0.4185], ["Ge", 0.633, 0.87, 0.4139], ["Ge", 0.8897, 0.6139, 0.4187], ["Ge", 0.0019, 0.254, 0.3729], ["Ge", 0.2534, 0.0055, 0.3759], ["Ge", 0.0058, 0.7507, 0.3722], ["Ge", 0.2442, 0.4922, 0.3705], ["Ge", 0.5052, 0.2526, 0.3742], ["Ge", 0.7532, 0.0035, 0.371], ["Ge", 0.499, 0.7488, 0.3722], ["Ge", 0.7478, 0.4981, 0.3763], ["Ge", 0.125, 0.125, 0.3259], ["Ge", 0.375, 0.375, 0.3259], ["Ge", 0.125, 0.625, 0.3259], ["Ge", 0.375, 0.875, 0.3259], ["Ge", 0.625, 0.125, 0.3259], ["Ge", 0.875, 0.375, 0.3259], ["Ge", 0.625, 0.625, 0.3259], ["Ge", 0.875, 0.875, 0.3259], ["Ge", 0.0, 0.0, 0.2793], ["Ge", 0.25, 0.25, 0.2793], ["Ge", 0.0, 0.5, 0.2793], ["Ge", 0.25, 0.75, 0.2793], ["Ge", 0.5, 0.0, 0.2793], ["Ge", 0.75, 0.25, 0.2793], ["Ge", 0.5, 0.5, 0.2793], ["Ge", 0.75, 0.75, 0.2793], ["Ge", 0.125, 0.375, 0.2328], ["Ge", 0.375, 0.125, 0.2328], ["Ge", 0.125, 0.875, 0.2328], ["Ge", 0.375, 0.625, 0.2328], ["Ge", 0.625, 0.375, 0.2328], ["Ge", 0.875, 0.125, 0.2328], ["Ge", 0.625, 0.875, 0.2328], ["Ge", 0.875, 0.625, 0.2328], ["Ge", 0.0, 0.25, 0.1862], ["Ge", 0.25, 0.0, 0.1862], ["Ge", 0.0, 0.75, 0.1862], ["Ge", 0.25, 0.5, 0.1862], ["Ge", 0.5, 0.25, 0.1862], ["Ge", 0.75, 0.0, 0.1862], ["Ge", 0.5, 0.75, 0.1862], ["Ge", 0.75, 0.5, 0.1862], ["Ge", 0.125, 0.125, 0.1397], ["Ge", 0.375, 0.375, 0.1397], ["Ge", 0.125, 0.625, 0.1397], ["Ge", 0.375, 0.875, 0.1397], ["Ge", 0.625, 0.125, 0.1397], ["Ge", 0.875, 0.375, 0.1397], ["Ge", 0.625, 0.625, 0.1397], ["Ge", 0.875, 0.875, 0.1397], ["Ge", 0.0039, 0.9958, 0.0939], ["Ge", 0.2537, 0.2481, 0.092], ["Ge", 0.9993, 0.5016, 0.0925], ["Ge", 0.2554, 0.7446, 0.0929], ["Ge", 0.5011, 0.9988, 0.0897], ["Ge", 0.7547, 0.2468, 0.0924], ["Ge", 0.5062, 0.492, 0.0939], ["Ge", 0.7443, 0.7554, 0.0929], ["Ge", 0.134, 0.3812, 0.0462], ["Ge", 0.3738, 0.1196, 0.0446], ["Ge", 0.1276, 0.8774, 0.0458], ["Ge", 0.3824, 0.6179, 0.0478], ["Ge", 0.6416, 0.3774, 0.0476], ["Ge", 0.8806, 0.1185, 0.0451], ["Ge", 0.6261, 0.8781, 0.0409], ["Ge", 0.8603, 0.6163, 0.0513], ["Ge", 0.0213, 0.2395, 0.0042], ["Ge", 0.2226, 0.0256, 0.9946], ["Ge", 0.9734, 0.7574, 0.0102], ["Ge", 0.2912, 0.4705, 0.9985], ["Ge", 0.5059, 0.2517, 0.0032], ["Ge", 0.7744, 0.9848, 0.9935], ["Ge", 0.5262, 0.7176, 0.0005], ["Ge", 0.7558, 0.5015, 0.9916], ["Hf", 0.4545, 0.7338, 0.5466], ["La", 0.166, 0.5797, 0.5617], ["Hf", 0.541, 0.9874, 0.7265], ["O", 0.2115, 0.8694, 0.7159], ["O", 0.3893, 0.1485, 0.5252], ["O", 0.3037, 0.7281, 0.5127], ["O", 0.6287, 0.4841, 0.7327], ["O", 0.0916, 0.5355, 0.7345], ["O", 0.7377, 0.3679, 0.8093], ["O", 0.7224, 0.1349, 0.865], ["O", 0.8, 0.2173, 0.7512], ["O", 0.9648, 0.8939, 0.9074], ["O", 0.6074, 0.1362, 0.6931], ["Hf", 0.8698, 0.0246, 0.8849], ["Hf", 0.7812, 0.5185, 0.8527], ["Hf", 0.6738, 0.1965, 0.8038], ["Hf", 0.0453, 0.2341, 0.6468], ["O", 0.9482, 0.2966, 0.8331], ["O", 0.9763, 0.3934, 0.628], ["O", 0.577, 0.177, 0.9608], ["La", 0.6037, 0.8183, 0.8287], ["O", 0.0287, 0.1406, 0.8877], ["Hf", 0.8945, 0.8725, 0.7985], ["O", 0.3944, 0.0566, 0.7557], ["Hf", 0.557, 0.0996, 0.8987], ["O", 0.3901, 0.1713, 0.9106], ["O", 0.5352, 0.2848, 0.7746], ["O", 0.6442, 0.0886, 0.4855], ["Hf", 0.3558, 0.5464, 0.6612], ["O", 0.9835, 0.1591, 0.5903], ["O", 0.7832, 0.8991, 0.8478], ["O", 0.2849, 0.8411, 0.8264], ["O", 0.7799, 0.1154, 0.6369], ["O", 0.3702, 0.5843, 0.8678], ["Hf", 0.8188, 0.7789, 0.7111], ["Hf", 0.97, 0.3428, 0.8969], ["La", 0.4964, 0.487, 0.7856], ["O", 0.3652, 0.3856, 0.4925], ["O", 0.8702, 0.8803, 0.4819], ["O", 0.839, 0.8396, 0.5874], ["O", 0.4693, 0.9271, 0.6719], ["Hf", 0.0391, 0.6279, 0.7889], ["O", 0.2813, 0.5238, 0.9453], ["O", 0.9989, 0.7588, 0.8313], ["O", 0.166, 0.3383, 0.8994], ["O", 0.1744, 0.2274, 0.5045], ["Hf", 0.3067, 0.2385, 0.6612], ["O", 0.9605, 0.1374, 0.6922], ["O", 0.1791, 0.1, 0.6727], ["O", 0.6077, 0.7309, 0.5885], ["O", 0.1713, 0.5312, 0.8124], ["Hf", 0.1403, 0.1273, 0.5575], ["La", 0.4974, 0.5305, 0.9176], ["O", 0.5109, 0.1538, 0.838], ["O", 0.4297, 0.1416, 0.6282], ["O", 0.1419, 0.155, 0.9783], ["O", 0.0665, 0.2946, 0.7683], ["O", 0.7495, 0.7772, 0.7712], ["O", 0.9277, 0.6225, 0.577], ["O", 0.9379, 0.0387, 0.8178], ["O", 0.1406, 0.0289, 0.7717], ["O", 0.2345, 0.1525, 0.8382], ["La", 0.2649, 0.8669, 0.6411], ["O", 0.6123, 0.5715, 0.8484], ["O", 0.6111, 0.0617, 0.5806], ["O", 0.0175, 0.6826, 0.9633], ["O", 0.7002, 0.6797, 0.6762], ["O", 0.4185, 0.3758, 0.9831], ["O", 0.2512, 0.0112, 0.5813], ["La", 0.8145, 0.0398, 0.5662], ["La", 0.8491, 0.3796, 0.5694], ["O", 0.7999, 0.4022, 0.8979], ["O", 0.9482, 0.3015, 0.9608], ["O", 0.7086, 0.3415, 0.6454], ["Hf", 0.9824, 0.7685, 0.6156], ["O", 0.5157, 0.5621, 0.5184], ["O", 0.8635, 0.8587, 0.9935], ["O", 0.145, 0.3529, 0.6837], ["O", 0.4777, 0.8512, 0.7657], ["O", 0.9957, 0.4475, 0.5181], ["O", 0.692, 0.9027, 0.6891], ["O", 0.0333, 0.8982, 0.6556], ["O", 0.4583, 0.726, 0.9483], ["O", 0.1278, 0.6161, 0.4808], ["O", 0.8897, 0.9525, 0.732], ["O", 0.3131, 0.2601, 0.7291], ["O", 0.8043, 0.2272, 0.5193], ["Hf", 0.0313, 0.5107, 0.6747], ["O", 0.5698, 0.3065, 0.5767], ["Hf", 0.9786, 0.7195, 0.9005], ["O", 0.7569, 0.0267, 0.939], ["O", 0.4322, 0.8557, 0.5929], ["Hf", 0.4361, 0.037, 0.5711], ["Hf", 0.7053, 0.4915, 0.6792], ["O", 0.8761, 0.4494, 0.7093], ["Hf", 0.2107, 0.4022, 0.7524], ["O", 0.0136, 0.5118, 0.8861], ["Hf", 0.7647, 0.6814, 0.5632], ["Hf", 0.7845, 0.0899, 0.7046], ["Hf", 0.5607, 0.7876, 0.6508], ["Hf", 0.2996, 0.9111, 0.7698], ["O", 0.6716, 0.0395, 0.7695], ["O", 0.1911, 0.2433, 0.6052], ["O", 0.8983, 0.5299, 0.7988], ["O", 0.5219, 0.9335, 0.8867], ["Hf", 0.0655, 0.1589, 0.8158], ["O", 0.972, 0.7539, 0.7481], ["O", 0.6232, 0.6, 0.9833], ["O", 0.4143, 0.7126, 0.6683], ["O", 0.7112, 0.7169, 0.5036], ["O", 0.3768, 0.3845, 0.6337], ["O", 0.1809, 0.5751, 0.6424], ["La", 0.3164, 0.815, 0.8988], ["Hf", 0.6151, 0.1932, 0.6291], ["Hf", 0.8882, 0.3626, 0.77], ["O", 0.1594, 0.6887, 0.8917], ["O", 0.3753, 0.6001, 0.5851], ["Hf", 0.5284, 0.4685, 0.5843], ["O", 0.5484, 0.5295, 0.6444], ["O", 0.3258, 0.3673, 0.8043], ["Hf", 0.2021, 0.5216, 0.8792], ["O", 0.138, 0.7631, 0.5878], ["O", 0.9344, 0.6652, 0.6669], ["O", 0.0265, 0.0203, 0.5199], ["O", 0.3409, 0.509, 0.7241], ["O", 0.8192, 0.6635, 0.8859], ["Hf", 0.2204, 0.1692, 0.9046], ["O", 0.2484, 0.9871, 0.939], ["Hf", 0.0706, 0.9957, 0.7103], ["O", 0.7034, 0.5174, 0.5743], ["O", 0.4849, 0.913, 0.5136], ["Hf", 0.3861, 0.2063, 0.7925]]}, "structure_after_r2scan": {"lattice_angstrom": [[11.361, 0.0, 0.0], [0.0, 11.361, 0.0], [0.0, 0.0, 30.506]], "sites_fractional": [["Ge", 0.9774, 0.979, 0.4666], ["Ge", 0.3282, 0.2378, 0.4854], ["Ge", 0.0227, 0.4943, 0.4639], ["Ge", 0.2312, 0.7179, 0.4587], ["Ge", 0.5257, 0.9943, 0.4667], ["Ge", 0.7316, 0.208, 0.4674], ["Ge", 0.4781, 0.488, 0.4749], ["Ge", 0.7796, 0.7626, 0.4585], ["Ge", 0.1394, 0.3542, 0.4204], ["Ge", 0.3857, 0.1206, 0.4214], ["Ge", 0.1238, 0.8744, 0.4212], ["Ge", 0.3785, 0.6114, 0.4174], ["Ge", 0.6232, 0.3707, 0.4282], ["Ge", 0.8759, 0.1202, 0.4177], ["Ge", 0.6285, 0.8648, 0.4159], ["Ge", 0.8856, 0.6139, 0.4172], ["Ge", 0.001, 0.2502, 0.3728], ["Ge", 0.2504, 0.0012, 0.3748], ["Ge", 0.0022, 0.7493, 0.3722], ["Ge", 0.245, 0.4915, 0.3723], ["Ge", 0.5031, 0.2522, 0.3746], ["Ge", 0.7492, 0.998, 0.3715], ["Ge", 0.4974, 0.7446, 0.3719], ["Ge", 0.7463, 0.4945, 0.375], ["Ge", 0.125, 0.125, 0.3259], ["Ge", 0.375, 0.375, 0.3259], ["Ge", 0.125, 0.625, 0.3259], ["Ge", 0.375, 0.875, 0.3259], ["Ge", 0.625, 0.125, 0.3259], ["Ge", 0.875, 0.375, 0.3259], ["Ge", 0.625, 0.625, 0.3259], ["Ge", 0.875, 0.875, 0.3259], ["Ge", 0.0, 0.0, 0.2793], ["Ge", 0.25, 0.25, 0.2793], ["Ge", 0.0, 0.5, 0.2793], ["Ge", 0.25, 0.75, 0.2793], ["Ge", 0.5, 0.0, 0.2793], ["Ge", 0.75, 0.25, 0.2793], ["Ge", 0.5, 0.5, 0.2793], ["Ge", 0.75, 0.75, 0.2793], ["Ge", 0.125, 0.375, 0.2328], ["Ge", 0.375, 0.125, 0.2328], ["Ge", 0.125, 0.875, 0.2328], ["Ge", 0.375, 0.625, 0.2328], ["Ge", 0.625, 0.375, 0.2328], ["Ge", 0.875, 0.125, 0.2328], ["Ge", 0.625, 0.875, 0.2328], ["Ge", 0.875, 0.625, 0.2328], ["Ge", 0.0, 0.25, 0.1862], ["Ge", 0.25, 0.0, 0.1862], ["Ge", 0.0, 0.75, 0.1862], ["Ge", 0.25, 0.5, 0.1862], ["Ge", 0.5, 0.25, 0.1862], ["Ge", 0.75, 0.0, 0.1862], ["Ge", 0.5, 0.75, 0.1862], ["Ge", 0.75, 0.5, 0.1862], ["Ge", 0.125, 0.125, 0.1397], ["Ge", 0.375, 0.375, 0.1397], ["Ge", 0.125, 0.625, 0.1397], ["Ge", 0.375, 0.875, 0.1397], ["Ge", 0.625, 0.125, 0.1397], ["Ge", 0.875, 0.375, 0.1397], ["Ge", 0.625, 0.625, 0.1397], ["Ge", 0.875, 0.875, 0.1397], ["Ge", 0.0009, 0.0009, 0.0932], ["Ge", 0.2493, 0.253, 0.0928], ["Ge", 0.0003, 0.5025, 0.0936], ["Ge", 0.2496, 0.7542, 0.0908], ["Ge", 0.4944, 0.0018, 0.0902], ["Ge", 0.752, 0.2492, 0.093], ["Ge", 0.5024, 0.4996, 0.0936], ["Ge", 0.7401, 0.7577, 0.093], ["Ge", 0.1333, 0.387, 0.0464], ["Ge", 0.3709, 0.132, 0.0436], ["Ge", 0.1224, 0.8825, 0.0429], ["Ge", 0.3814, 0.627, 0.0471], ["Ge", 0.6338, 0.3781, 0.0473], ["Ge", 0.879, 0.1269, 0.0464], ["Ge", 0.6227, 0.8847, 0.0406], ["Ge", 0.8637, 0.6221, 0.0518], ["Ge", 0.0117, 0.2555, 0.0047], ["Ge", 0.2158, 0.0427, 0.9958], ["Ge", 0.968, 0.7638, 0.0087], ["Ge", 0.2858, 0.4848, 0.998], ["Ge", 0.4978, 0.266, 0.0018], ["Ge", 0.7737, 0.9923, 0.9968], ["Ge", 0.5224, 0.726, 0.9976], ["Ge", 0.747, 0.5102, 0.9965], ["Hf", 0.4333, 0.7336, 0.549], ["La", 0.1403, 0.6032, 0.561], ["Hf", 0.5418, 0.9945, 0.7297], ["O", 0.1998, 0.8937, 0.7193], ["O", 0.4138, 0.1616, 0.5239], ["O", 0.288, 0.7391, 0.512], ["O", 0.5901, 0.5453, 0.745], ["O", 0.0457, 0.5253, 0.7367], ["O", 0.7294, 0.392, 0.8119], ["O", 0.7025, 0.1638, 0.8667], ["O", 0.7862, 0.2451, 0.754], ["O", 0.9619, 0.9155, 0.9065], ["O", 0.5928, 0.1515, 0.6962], ["Hf", 0.8639, 0.0485, 0.8884], ["Hf", 0.7603, 0.5449, 0.8525], ["Hf", 0.6541, 0.2261, 0.8055], ["Hf", 0.0215, 0.2433, 0.6442], ["O", 0.9451, 0.3277, 0.8339], ["O", 0.9342, 0.3962, 0.6309], ["O", 0.5714, 0.1986, 0.9589], ["La", 0.6067, 0.8291, 0.8357], ["O", 0.0103, 0.1735, 0.8898], ["Hf", 0.8881, 0.8969, 0.8004], ["O", 0.3907, 0.0753, 0.7548], ["Hf", 0.5395, 0.1244, 0.8976], ["O", 0.3783, 0.2071, 0.9105], ["O", 0.5111, 0.3236, 0.7809], ["O", 0.6471, 0.0821, 0.4858], ["Hf", 0.3139, 0.5663, 0.6594], ["O", 0.9664, 0.171, 0.5868], ["O", 0.7723, 0.9275, 0.85], ["O", 0.2779, 0.8721, 0.8304], ["O", 0.7665, 0.1636, 0.6386], ["O", 0.3616, 0.5543, 0.8649], ["Hf", 0.8101, 0.8097, 0.7125], ["Hf", 0.9553, 0.3715, 0.8985], ["La", 0.435, 0.5244, 0.79], ["O", 0.3615, 0.3904, 0.4905], ["O", 0.8651, 0.8765, 0.4836], ["O", 0.8243, 0.8527, 0.5905], ["O", 0.4719, 0.9245, 0.6756], ["Hf", 0.0247, 0.6488, 0.7883], ["O", 0.2718, 0.5439, 0.9455], ["O", 0.9945, 0.7815, 0.8312], ["O", 0.1503, 0.3649, 0.901], ["O", 0.1822, 0.2274, 0.5038], ["Hf", 0.2885, 0.2519, 0.6558], ["O", 0.9487, 0.1559, 0.6935], ["O", 0.1632, 0.1136, 0.6693], ["O", 0.5892, 0.7453, 0.5871], ["O", 0.1655, 0.5765, 0.8139], ["Hf", 0.1249, 0.1389, 0.5546], ["La", 0.4852, 0.5329, 0.9185], ["O", 0.4917, 0.1659, 0.8354], ["O", 0.4132, 0.1521, 0.6272], ["O", 0.1303, 0.1718, 0.978], ["O", 0.0433, 0.2961, 0.7645], ["O", 0.7443, 0.8083, 0.7732], ["O", 0.923, 0.6392, 0.5793], ["O", 0.9327, 0.0599, 0.8223], ["O", 0.1358, 0.0576, 0.7731], ["O", 0.223, 0.171, 0.8418], ["La", 0.2443, 0.904, 0.6427], ["O", 0.5925, 0.6018, 0.8505], ["O", 0.5994, 0.0686, 0.5872], ["O", 0.0009, 0.6891, 0.9613], ["O", 0.6761, 0.7146, 0.6813], ["O", 0.4094, 0.3897, 0.9813], ["O", 0.2465, 0.0311, 0.5749], ["La", 0.796, 0.055, 0.5676], ["La", 0.8286, 0.3906, 0.5664], ["O", 0.7865, 0.4362, 0.901], ["O", 0.9394, 0.3278, 0.9629], ["O", 0.6177, 0.3846, 0.6539], ["Hf", 0.9699, 0.7866, 0.619], ["O", 0.5061, 0.5631, 0.5254], ["O", 0.8564, 0.8619, 0.9911], ["O", 0.1237, 0.3649, 0.679], ["O", 0.469, 0.8672, 0.7702], ["O", 0.9814, 0.4598, 0.5177], ["O", 0.7066, 0.9463, 0.695], ["O", 0.0133, 0.9127, 0.6607], ["O", 0.4569, 0.734, 0.945], ["O", 0.1208, 0.616, 0.4786], ["O", 0.8904, 0.9816, 0.7385], ["O", 0.3024, 0.2728, 0.7223], ["O", 0.799, 0.2338, 0.5181], ["Hf", 0.9882, 0.5216, 0.6744], ["O", 0.5923, 0.3209, 0.576], ["Hf", 0.9721, 0.7408, 0.899], ["O", 0.7616, 0.0454, 0.9434], ["O", 0.408, 0.8633, 0.5941], ["Hf", 0.4319, 0.0389, 0.5692], ["Hf", 0.6627, 0.5297, 0.6909], ["O", 0.8302, 0.474, 0.71], ["Hf", 0.1842, 0.3992, 0.7437], ["O", 0.0013, 0.5405, 0.8849], ["Hf", 0.7529, 0.6954, 0.5681], ["Hf", 0.775, 0.1139, 0.7086], ["Hf", 0.5188, 0.7726, 0.6495], ["Hf", 0.2935, 0.934, 0.7724], ["O", 0.6628, 0.0665, 0.7718], ["O", 0.1706, 0.2583, 0.6031], ["O", 0.8804, 0.5588, 0.8008], ["O", 0.5085, 0.9555, 0.8893], ["Hf", 0.0549, 0.1828, 0.8181], ["O", 0.9648, 0.779, 0.7485], ["O", 0.6227, 0.6072, 0.982], ["O", 0.3504, 0.7344, 0.6668], ["O", 0.7219, 0.6947, 0.5056], ["O", 0.37, 0.4036, 0.6325], ["O", 0.1383, 0.5816, 0.6416], ["La", 0.3089, 0.8485, 0.9011], ["Hf", 0.5957, 0.2091, 0.6336], ["Hf", 0.8779, 0.3892, 0.7723], ["O", 0.1571, 0.7141, 0.8948], ["O", 0.3528, 0.615, 0.5872], ["Hf", 0.5271, 0.4675, 0.5981], ["O", 0.5093, 0.5835, 0.6528], ["O", 0.28, 0.3745, 0.7986], ["Hf", 0.186, 0.5446, 0.8805], ["O", 0.1241, 0.7869, 0.5904], ["O", 0.9114, 0.6845, 0.6691], ["O", 0.0103, 0.0315, 0.5192], ["O", 0.3011, 0.527, 0.7227], ["O", 0.8069, 0.6964, 0.8802], ["Hf", 0.2099, 0.1975, 0.9069], ["O", 0.243, 0.0157, 0.9396], ["Hf", 0.0609, 0.0187, 0.7142], ["O", 0.6975, 0.5377, 0.5899], ["O", 0.4777, 0.9192, 0.515], ["Hf", 0.3702, 0.2253, 0.7905]]}, "definitions": "The barrier for holes is the channel's valence edge less the insulator's, and that for electrons is the insulator's conduction edge less the channel's. By our own rule, the glass's valence edge passes over one filled level for every 20 anions, which in oxides usually puts it 0.2 to 0.7 eV under the highest, and with nitrogen can put it further. Its conduction edge passes over up to as many empty levels that are spread over fewer than ten atoms.", "run_times": ["r²SCAN and HSE06 on the channel's crystal in our DFT code (8 atoms): 44 s on 16 vCPUs (Intel Xeon).", "melt, quench and vibrations of the glass with PET-MAD, 6 runs (87 atoms): 775 to 842 s each on 4 vCPUs (Intel Xeon).", "r²SCAN relaxation of the glass in our DFT code, 6 runs (87 atoms): 113 to 552 s each on 16 vCPUs (AMD EPYC, Intel Xeon).", "levels of the glass in our DFT code, once with HSE06 and twice with dielectric-dependent PBE0, 6 runs (87 atoms): 281 to 565 s each on 16 vCPUs (AMD EPYC).", "melt and quench of the insulator on the channel with PET-MAD, 4 runs (220 atoms): 642 to 1,091 s each on 16 vCPUs (AMD EPYC, Intel Xeon).", "r²SCAN dynamics of the stack in our DFT code, 156 runs (220 atoms): 863 to 4,769 s each on 16 vCPUs (AMD EPYC, Intel Xeon).", "r²SCAN relaxation of the stack in our DFT code, 8 runs (220 atoms): 276 to 590 s each on 16 vCPUs (AMD EPYC, Intel Xeon)."]}